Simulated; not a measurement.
{"formula": "C11H16N2O3", "space_group": "P-1", "property": "band gap", "method": {"name": "HSE06, without phonons or spin–orbit coupling, but for the values that name the coupling", "program": "dft", "known_error": "In our tests on crystals of molecules or rare-gas atoms, HSE06's gap was 2 to 4.6 eV narrower than our G₀W₀'s and 3.8 narrower than one measured band gap, though 0.3 above one edge of absorption."}, "notes": ["Coordinates of k are in the reciprocal axes of the conventional cell."], "structure": {"cell": {"a": 8.121, "b": 8.699, "c": 9.174, "alpha": 63.9, "beta": 66.31, "gamma": 67.1}, "sites": [["C", "2i", 0.052, 0.1279, 0.1754], ["C", "2i", 0.0558, 0.1975, 0.0072], ["C", "2i", 0.1059, 0.7818, 0.0445], ["C", "2i", 0.2045, 0.1088, 0.2298], ["C", "2i", 0.1984, 0.6077, 0.475], ["C", "2i", 0.202, 0.5235, 0.6578], ["C", "2i", 0.2513, 0.6071, 0.0386], ["C", "2i", 0.359, 0.1655, 0.0969], ["C", "2i", 0.3573, 0.2367, 0.9319], ["C", "2i", 0.3544, 0.3375, 0.4273], ["C", "2i", 0.3615, 0.2405, 0.6092], ["H", "2i", 0.0584, 0.7905, 0.1705], ["H", "2i", 0.0708, 0.6057, 0.4618], ["H", "2i", 0.0929, 0.9688, 0.5927], ["H", "2i", 0.0769, 0.5882, 0.7365], ["H", "2i", 0.1677, 0.8918, 0.9554], ["H", "2i", 0.1949, 0.4943, 0.129], ["H", "2i", 0.2045, 0.7451, 0.4276], ["H", "2i", 0.2306, 0.3305, 0.412], ["H", "2i", 0.2965, 0.5973, 0.913], ["H", "2i", 0.3246, 0.5393, 0.667], ["H", "2i", 0.346, 0.1071, 0.65], ["H", "2i", 0.3722, 0.5958, 0.0703], ["H", "2i", 0.4699, 0.2873, 0.8296], ["H", "2i", 0.4787, 0.1551, 0.1286], ["H", "2i", 0.4777, 0.2754, 0.3453], ["H", "2i", 0.4972, 0.2295, 0.6172], ["O", "2i", 0.1012, 0.9214, 0.7103], ["O", "2i", 0.1979, 0.0475, 0.3846], ["O", "2i", 0.356, 0.5177, 0.3732], ["N", "2i", 0.2094, 0.2525, 0.888], ["N", "2i", 0.2056, 0.3357, 0.7164]], "relaxed_in": "r²SCAN+rVV10", "starting_structure": "a measured one from the Crystallography Open Database"}, "values": {"band_gap_eV": 4.16, "gap_type": "indirect", "valence_top_at": "zone-boundary point k = (0, 0.5, 0)", "conduction_bottom_at": "zone-boundary point k = (0, 0.5, 0.5)", "least_direct_gap_eV": 4.22, "least_direct_gap_at": "zone-boundary point k = (0, 0.5, 0)", "band_gap_with_spin_orbit_eV": 4.16}, "ground_state": {"method": "r²SCAN+rVV10", "program": "dft", "energy_above_hull_meV_per_atom": 216, "band_gap_eV": 3.34, "magnetic_order": "none"}, "notes_on_the_results": {"notes": ["Spin–orbit coupling doesn't change the gap in r²SCAN on this structure, and so is taken not to change HSE06's.", "The remaining notes are on the crystal's structure and ground state.", "Its volume ends 5% smaller than in the measured structure from which it began. The calculation leaves out thermal and zero-point expansion."]}, "run_times": {"this_property": ["HSE06 single point with band energies (64 atoms, 12 k-points, bands at 6 k-points): 14 s on 16 vCPUs (AMD EPYC).", "r²SCAN single point, 2 runs (64 atoms): 15 s (3×3×3 k-mesh) and 39 s (80 k-points) on 16 vCPUs (Intel Xeon).", "r²SCAN single point with band energies, 3 runs (64 atoms, 3×3×3 k-mesh): from 14 s (bands at 30 k-points) to 48 s (bands at 106 k-points) on 16 vCPUs (Intel Xeon), summing to 98 s.", "r²SCAN+SOC single point with band energies (64 atoms, 3×3×3 k-mesh, with a search for the band edges over many further k-points): 14 s on 16 vCPUs (AMD EPYC).", "Together these used 48 vCPU-minutes.", "Of these, the runs added for a study of the band edges with spin–orbit coupling (methods run: r²SCAN, r²SCAN+SOC) used 44 vCPU-minutes.", "A calculation may also rest on runs that weren't added for it."]}}